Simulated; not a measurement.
{"formula": "SrThV2O8", "space_group": "I-4m2", "property": "refractive index and optical absorption", "method": {"name": "r²SCAN by independent particles, moved to HSE06's gap, without excitons, local fields, phonons or spin–orbit coupling", "program": "dft", "known_error": "In our tests on 54 crystals with direct gaps over 1.2 eV, it missed the refractive index measured below the gap by 3% on average, while Abbe numbers were about a quarter too high, and absorption near the edge was often only half the measured."}, "notes": ["The onsets share the error of HSE06's gap. In our tests on 35 oxides of early transition metals to which it gave over 4 eV, HSE06's gap was always wider than the measured one, mostly an edge of absorption, by 1.0 eV on average.", "The remaining notes are on the crystal's structure and ground state.", "In our tests on thirteen oxides of pentavalent V, the gap in r²SCAN was from 13% narrower than the measured one to 30% wider, and more often wider."], "values": {"refractive_index_at_long_wavelengths": 2.0, "electronic_permittivity": 3.99, "refractive_index_at_589_nm": 2.05, "refractive_index_at_589_nm_by_polarisation": {"across c": 1.99, "along c": 2.17}, "birefringence_at_long_wavelengths": 0.165, "birefringence_at_589_nm": 0.179, "abbe_number": 27, "onset_of_direct_absorption_at_1_per_μm_eV": 4.78, "onset_above_band_gap_eV": 0.21, "onset_of_direct_absorption_at_10_per_μm_eV": 5.16, "direct_absorption_at_589_nm_per_μm": 0, "efficiency_of_an_ideal_solar_cell_0.5_μm_thick_by_direct_absorption_percent": 0.0}, "structure": {"cell": {"a": 7.413, "c": 6.484}, "sites": [["Sr", "2a", 0, 0, 0], ["Th", "2c", 0, 0.5, 0.25], ["V", "2b", 0, 0, 0.5], ["V", "2d", 0, 0.5, 0.75], ["O", "8i", 0.1845, 0, 0.6593], ["O", "8i", 0.3277, 0, 0.0749]], "relaxed_in": "r²SCAN", "starting_structure": "a guess, made by putting other elements into another crystal's structure, and relaxing or resizing it with learned potentials"}, "ground_state": {"method": "r²SCAN", "program": "dft", "energy_above_hull_meV_per_atom": 0, "magnetic_order": "none"}, "notes_on_the_results": {"notes": ["Every transition is moved up by 1.12 eV, which makes the least direct gap 4.58 eV, as in HSE06. That is also its band gap.", "The transition across r²SCAN's least direct gap, at Γ, is forbidden or nearly so: its Kane energy 2|p|²/m is under 0.01 eV. The first transition at that point whose mean Kane energy is 1 eV or more lies 0.48 eV higher.", "Some polarisation reaches 1 per μm at 4.77 eV, and at 4.98 eV all of them do, a spread of 0.21 eV. By axis, it is first reached at 4.77 eV across c and 4.98 eV along c.", "Up to 12 eV, the mean ε₂, smoothed by 0.1 eV, has 5 peaks, of which the lowest in energy and the most prominent are 5.3 at 5.5 eV, 4.8 at 7.0 eV, 5.7 at 8.5 eV and 3.1 at 11.2 eV."]}, "run_times": {"this_property": ["HSE06 single point with band energies (12 atoms, 3×3×3 k-mesh, bands at 6 k-points): 12 s on 16 vCPUs (AMD EPYC).", "r²SCAN single point with independent-particle optics (12 atoms, 5×5×5 k-mesh, 113 bands, k·p interpolation between the k-points): 32 s on 4 vCPUs (AMD EPYC).", "r²SCAN single point with independent-particle optics (12 atoms, 5×5×5 k-mesh, 1 k-point for the optics, 47 empty bands): 23 s on 4 vCPUs (Intel Xeon).", "Together these used 6.9 vCPU-minutes."]}}